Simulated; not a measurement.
{"formula": "CeSi3N5", "space_group": "P2_12_12_1", "property": "a calculation that gave no result", "of": {"calculation": "harmonic phonons", "settings": {"functional": "r2SCAN", "listed": true}}, "method": {"name": "harmonic phonons, for the crystal as relaxed in r²SCAN", "program": "dft"}, "notes": ["The remaining notes are on the crystal's structure and ground state.", "r²SCAN leaves the 4f electron of trivalent Ce at the Fermi level, which can make an insulator a metal. A partly filled 4f shell has several states in r²SCAN, and a calculation can end in one that is up to 0.1 eV per atom above the lowest.", "r²SCAN can choose the wrong magnetic order, or give one to a crystal that really has none."], "caution": "The crystal's structure or ground state is in some doubt; see the notes after the results.", "structure": {"cell": {"a": 4.794, "b": 7.836, "c": 11.252}, "sites": [["Ce", "4a", 0.0005, 0.059, 0.1698], ["Si", "4a", 0.0128, 0.1621, 0.8395], ["Si", "4a", 0.018, 0.2933, 0.5832], ["Si", "4a", 0.0213, 0.4674, 0.0412], ["N", "4a", 0.044, 0.342, 0.921], ["N", "4a", 0.1644, 0.2065, 0.7057], ["N", "4a", 0.1699, 0.3902, 0.1678], ["N", "4a", 0.1825, 0.9819, 0.9073], ["N", "4a", 0.2009, 0.6504, 0.9905]], "relaxed_in": "r²SCAN", "starting_structure": "a calculated one from the Materials Project"}, "ground_state": {"method": "r²SCAN", "program": "dft", "energy_above_hull_meV_per_atom": 0, "magnetic_order": "ferromagnetic", "kind_of_order_is_decided_in_this_method": false}, "notes_on_the_results": {"notes": ["It was stopped before it finished.", "The remaining notes are on the crystal's structure and ground state.", "The magnetic order is undecided, since the lowest states are too close to rank with confidence.", "Beside the open 4f shell of trivalent Ce, the gap in r²SCAN usually opens at the 4f levels, and one of this size was typically a third of HSE06's in our tests."]}, "run_times": {"this_calculation": ["r²SCAN single point, with its SCF unconverged, 266 runs (spin-polarised): from 14 min (36 atoms, 192 k-points) to 3.4 h (72 atoms, 96 k-points) on 16 vCPUs, summing to 372 h.", "r²SCAN single point, 3 runs (spin-polarised): from 21 min (36 atoms, 192 k-points) to 2.0 h (72 atoms, 96 k-points) on 16 vCPUs, summing to 2.7 h.", "r²SCAN single point, 18 runs (spin-polarised): from 14 min (36 atoms, 192 k-points) to 52 min (72 atoms, 96 k-points) on 32 vCPUs, summing to 7.7 h.", "PBEsol+U single point (36 atoms, 24 k-points, spin-polarised): 2.4 min on 4 vCPUs (AMD EPYC).", "PBEsol+U search for the lowest filling of the orbitals (36 atoms, 8 k-points, spin-polarised, light settings): 46 s on 4 vCPUs (AMD EPYC).", "Together these used 6248 vCPU-hours."]}}